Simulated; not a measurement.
{"formula": "Li8CeO6", "space_group": "R-3", "property": "phonon spectrum", "method": {"name": "harmonic phonons by finite displacements in r²SCAN", "program": "The DFT code for the forces and phonopy 4.13 for the interpolation, with our own scripts for the force constants and sums", "known_error": "In our tests of r²SCAN on insulators without moments, the highest optical frequency at Γ, without any longitudinal shift, was typically 1.3% from the measured one (91 crystals) and the entropy at 298 K 1.2% (62), with nine in ten within about 6 and 4%, but one soft polar mode was 30% too low."}, "notes": ["The force constants are from frozen waves at 4 distinct wavevectors, on a superlattice that is at least 11 Å across.", "The LO–TO splitting is from Born charges and ε∞ found by perturbation theory with r²SCAN.", "The optical frequencies at Γ are without the shift of the longitudinal modes.", "The sums over the modes are given whether or not the crystal survives to each temperature, and leave out anharmonicity and thermal expansion.", "An instability between the calculated wavevectors could be missed, as could a weak one to a uniform strain.", "The Debye temperature is that of a Debye spectrum with the same mean frequency, and can lie far from the usual one, which rests on the sound waves.", "The dispersion's lines are in the reciprocal axes of the conventional cell, and run from Γ up to the wave that doubles the primitive cell. A point with * is interpolated, which is least sure for the lowest branches, and can make a real mode imaginary. At ζ = 0 the longitudinal modes have their shift for that direction.", "Wavevectors q are in the reciprocal axes of the conventional cell.", "The remaining notes are on the crystal's structure and ground state.", "The gap in r²SCAN is typically 20 to 30% too narrow, by our tests."], "values": {"has_imaginary_modes": false, "highest_frequency_cm-1": 735, "optical_frequencies_at_gamma_cm-1": [161, 187, 187, 187, 192, 192, 253, 253, 270, 288, 288, 293, 293, 328, 328, 339, 347, 361, 361, 370, 376, 376, 399, 422, 439, 439, 453, 453, 485, 507, 507, 515, 515, 521, 528, 575, 579, 579, 595, 622, 622, 640], "highest_longitudinal_frequency_at_gamma_cm-1": 725, "frequencies_at_zone_boundary_cm-1": {"q = (0, 1/2, 1)": [92, 112, 133, 171, 172, 191, 196, 214, 225, 236, 243, 253, 274, 287, 294, 303, 316, 317, 336, 343, 353, 359, 364, 369, 373, 380, 417, 448, 450, 474, 484, 486, 500, 504, 510, 519, 533, 562, 563, 580, 601, 620, 627, 646, 735], "q = (1/2, 0, 1/2)": [94, 111, 133, 141, 171, 177, 208, 208, 232, 242, 244, 264, 273, 292, 295, 313, 321, 321, 325, 326, 340, 357, 366, 367, 380, 398, 407, 441, 448, 465, 474, 497, 499, 505, 517, 522, 538, 558, 559, 582, 594, 625, 634, 652, 727], "q = (0, 0, 3/2)": [108, 108, 129, 130, 130, 150, 225, 225, 229, 249, 249, 263, 263, 275, 319, 319, 327, 329, 341, 341, 352, 352, 366, 377, 377, 421, 430, 432, 432, 475, 475, 492, 492, 515, 515, 527, 535, 571, 571, 574, 592, 622, 622, 640, 711]}, "dispersion_cm-1": {"(ζ, 0, 0)": {"ζ = 0": [0, 0, 0, 161, 187, 187, 187, 192, 216, 253, 261, 270, 288, 288, 293, 328, 328, 333, 339, 347, 361, 370, 374, 376, 376, 399, 422, 439, 439, 453, 453, 485, 507, 515, 515, 521, 528, 566, 575, 579, 595, 622, 622, 640, 725], "ζ = 3/4*": [90, 108, 120, 142, 156, 181, 201, 218, 230, 241, 259, 267, 269, 280, 300, 319, 322, 328, 328, 342, 351, 352, 366, 374, 385, 391, 409, 435, 455, 460, 487, 492, 500, 505, 518, 525, 537, 560, 567, 579, 602, 616, 619, 652, 721], "ζ = 3/2": [92, 112, 133, 171, 172, 191, 196, 214, 225, 236, 243, 253, 274, 287, 294, 303, 316, 317, 336, 343, 353, 359, 364, 369, 373, 380, 417, 448, 450, 474, 484, 486, 500, 504, 510, 519, 533, 562, 563, 580, 601, 620, 627, 646, 735]}, "(ζ, ζ, 0)": {"ζ = 0": [0, 0, 0, 161, 187, 187, 187, 192, 216, 253, 261, 270, 288, 288, 293, 328, 328, 333, 339, 347, 361, 370, 374, 376, 376, 399, 422, 439, 439, 453, 453, 485, 507, 515, 515, 521, 528, 566, 575, 579, 595, 622, 622, 640, 725], "ζ = 1/3*": [99, 119, 127, 162, 170, 180, 198, 205, 224, 235, 242, 268, 276, 288, 305, 307, 312, 318, 321, 335, 347, 362, 369, 373, 382, 387, 393, 445, 453, 475, 478, 485, 495, 507, 510, 534, 541, 550, 565, 583, 593, 618, 635, 649, 733], "ζ = 1/2": [92, 112, 133, 171, 172, 191, 196, 214, 225, 236, 243, 253, 274, 287, 294, 303, 316, 317, 336, 343, 353, 359, 364, 369, 373, 380, 417, 448, 450, 474, 484, 486, 500, 504, 510, 519, 533, 562, 563, 580, 601, 620, 627, 646, 735]}, "(0, 0, ζ)": {"ζ = 0": [0, 0, 0, 161, 187, 187, 189, 192, 192, 253, 253, 288, 288, 293, 293, 306, 328, 328, 339, 350, 361, 361, 376, 376, 399, 410, 422, 439, 439, 453, 453, 507, 507, 515, 515, 521, 524, 575, 579, 579, 594, 622, 622, 640, 709], "ζ = 3/4*": [62, 62, 101, 137, 162, 162, 209, 209, 210, 257, 257, 271, 271, 298, 306, 306, 333, 334, 334, 346, 353, 353, 371, 383, 383, 410, 432, 432, 435, 465, 465, 499, 499, 516, 516, 525, 528, 574, 575, 575, 593, 622, 622, 640, 710], "ζ = 3/2": [108, 108, 129, 130, 130, 150, 225, 225, 229, 249, 249, 263, 263, 275, 319, 319, 327, 329, 341, 341, 352, 352, 366, 377, 377, 421, 430, 432, 432, 475, 475, 492, 492, 515, 515, 527, 535, 571, 571, 574, 592, 622, 622, 640, 711]}}, "density_of_states": {"bin_width_cm-1": 40, "percent_of_modes": [0, 1, 4, 4, 6, 7, 7, 9, 11, 9, 4, 7, 10, 6, 6, 6, 2, 0, 2]}, "mean_frequency_cm-1": 381, "mean_frequency_by_element_cm-1": {"Li": 422, "Ce": 168, "O": 361}, "debye_temperature_of_the_mean_frequency_K": 731, "widest_gap_cm-1": 55, "branch_groups": [{"branches": 44, "range_cm-1": [0, 654], "kinetic_energy_percent": {"Li": 53, "O": 40}}, {"branches": 1, "range_cm-1": [709, 735], "kinetic_energy_percent": {"Li": 53, "O": 47}}], "zero_point_energy_meV_per_atom": 70.9, "vibrational_free_energy_meV_per_atom": {"50 K": 71, "100 K": 70, "200 K": 64, "298 K": 51, "600 K": -25, "1000 K": -180}, "vibrational_entropy_J_per_K_mol_atoms": {"50 K": 0.5, "100 K": 2.8, "200 K": 9.5, "298 K": 16.1, "600 K": 30.9, "1000 K": 43.0}, "isochoric_heat_capacity_J_per_K_mol_atoms": {"50 K": 1.4, "100 K": 5.7, "200 K": 14.1, "298 K": 18.6, "600 K": 23.0, "1000 K": 24.2}, "isochoric_specific_heat_at_298_K_J_per_g_K": 0.959, "mean_on_site_force_constant_N_per_m": {"Li": 82, "Ce": 353, "O": 143}, "rms_displacement_along_one_axis_at_298_K_Å": {"Li": 0.116, "Ce": 0.066, "O": 0.088}, "rms_displacement_along_one_axis_at_0_K_Å": {"Li": 0.084, "Ce": 0.031, "O": 0.06}, "rms_displacement_by_axis_at_298_K_Å": {"Li": {"c": 0.123, "perpendicular to c": 0.112}, "Ce": {"c": 0.062, "perpendicular to c": 0.068}, "O": {"c": 0.089, "perpendicular to c": 0.088}}}, "structure": {"cell": {"a": 5.584, "c": 16.079}, "sites": [["Li", "6c", 0, 0, 0.3573], ["Li", "18f", 0.0195, 0.3109, 0.2093], ["Ce", "3a", 0, 0, 0], ["O", "18f", 0.0059, 0.3562, 0.7526]], "relaxed_in": "r²SCAN", "starting_structure": "a calculated one from the Materials Project"}, "ground_state": {"method": "r²SCAN", "program": "dft", "energy_above_hull_meV_per_atom": 16, "magnetic_order": "none"}, "notes_on_the_results": {"notes": ["The zone's boundary is listed only where a wave doubles the cell. The softest mode there has 61% of its kinetic energy on Ce, 20% on Li and 19% on O. Li moves furthest."]}, "run_times": {"this_property": ["r²SCAN single point, 17 runs (15 atoms, 128 k-points): 12 to 21 s each on 4 vCPUs (AMD EPYC), summing to 5.4 min.", "r²SCAN single point, 56 runs (30 atoms, 64 k-points): 6 to 17 s each on 16 vCPUs, summing to 10 min.", "r²SCAN DFPT permittivity and Born charges with their ground state (15 atoms, 100 k-points): 54 s on 16 vCPUs (AMD EPYC).", "phonopy, phonon spectrum and thermal properties from given force constants (15 atoms): 26 s on 4 vCPUs (Intel Xeon).", "phonopy, phonon density of states from given force constants (15 atoms): 13 s on 4 vCPUs (Intel Xeon).", "phonopy, phonon dispersion from given force constants (15 atoms): 2 s on 4 vCPUs (Intel Xeon).", "Together these used 3.4 vCPU-hours."]}}